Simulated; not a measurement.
{"formula": "Y2BiO2", "space_group": "I4/mmm", "property": "vacancy", "of": {"defect": "O vacancy", "charge": 0}, "method": {"name": "r²SCAN supercell, relaxed in a fixed cell", "program": "dft", "known_error": "In 25 pure metals the vacancy's energy was 0.3 eV from the measured one on average and up to 1.1 eV off, and O's in twelve oxides 0.8 eV and up to 1.9; no alloy or metallic compound was checked, and of magnetic compounds only two oxides, whose O vacancies were 0.3 and 0.9 eV too high."}, "notes": ["It is in a supercell of 60 atoms that repeats every 10.9 Å.", "Its cell was run without spin, so no moment was looked for.", "In the compound the chemical potential of O is at most its element's, and wherever it is lower, the vacancy costs less by as much.", "The values leave out spin–orbit coupling."], "values": {"formation_energy_with_its_atom_put_in_its_element_eV": 6.4, "the_same_with_no_atom_moved_eV": 6.77, "element_as": "O₂ molecules", "change_of_net_moment_muB": null}, "structure": {"cell": {"a": 3.869, "c": 13.49}, "sites": [["Y", "4e", 0, 0, 0.3314], ["Bi", "2a", 0, 0, 0], ["O", "4d", 0, 0.5, 0.25]], "relaxed_in": "r²SCAN", "starting_structure": "a calculated one from the Materials Project"}, "ground_state": {"method": "r²SCAN", "program": "dft", "energy_above_hull_meV_per_atom": 0, "magnetic_order": "none"}, "notes_on_the_results": {"notes": ["Relaxing moves the nearest atoms: 4 Y by 0.26 Å outwards on average.", "The vacancy is set against the supercell relaxed without it, which lies 0.04 eV under the undistorted crystal. A learned potential (PET-OMat) gave DFT its first guess. It finds the crystal itself ready to distort, as DFT does, so it didn't look for other minima, and one may be lower."]}, "run_times": {"this_property": ["The learned potential PET-OMat, relaxations of a supercell with a vacancy (59 atoms, 1 defect position): 22 s on 16 vCPUs (Intel Xeon).", "r²SCAN relaxation in a fixed cell, 2 runs (16 k-points): 5.4 min (59 atoms, 4 steps) and 7.8 min (60 atoms, 10 steps) on 16 vCPUs.", "r²SCAN single point, 4 runs: from 17 s (5 atoms, 1,728 k-points) to 4.1 min (59 atoms, 144 k-points) on 16 vCPUs, summing to 8.2 min.", "r²SCAN single point (5 atoms, 192 k-points): 10 s on 4 vCPUs (Intel Xeon).", "Together these used 5.8 vCPU-hours.", "Its runs, timed or not, include those on the perfect crystal, but not any shared ones behind its element's energy."]}}